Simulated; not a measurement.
{"compound": "C3H9BF3P", "formula": "C3H9BF3P", "g_per_mol": 143.9, "smiles": "C[P+](C)(C)[B-](F)(F)F", "crystal": "The start is a measured structure (at 100 K, Burt et al., 2016, doi:10.1021/acs.inorgchem.6b01375; COD 4348578). As it's used here, it's in P2_1/m and is made of molecules, with 2 C3H9BF3P in a primitive cell.", "method": "Plane-wave PAW DFT in VASP 6.6.1, at 520 eV, without spin–orbit coupling. rev-vdW-DF2 relaxed the crystal, with its cell and in its starting symmetry unless a mode at Γ proved clearly unstable, and the free molecule. r²SCAN-D4, r²SCAN+rVV10 and, in all but the dearest crystals, PBE0-D4 are single points on those structures. The compound is taken to stay this crystal and to evaporate whole: melting, other crystal forms, the loss of a ligand and decomposition weren't calculated, so a value doesn't show that it can be sublimed. Each molecule is in a cube that keeps it over 9 Å from its images, with a dipole correction. The crystal's k-mesh is 3×3×2 for its energies, in a primitive cell of 5.8×6.6×9.1 Å. PBE0's exact exchange is cut off at 7 Å in both phases. No larger or smaller molecule was tried in the vapour. Every method shares rev-vdW-DF2's harmonic vibrations. The crystal has no thermal expansion or disorder, which overstates the entropy of sublimation and the pressure. The gas is ideal, with one conformer and any mirror image. Above its melting point the real pressure is the liquid's, which is lower. The vibrations come from finite differences, of 0.007 Å in the gas and 0.007 Å in the crystal, in a cell of 136 atoms at one k-point, with Phonopy and no dipole–dipole correction. Imaginary modes count as real, and none as under 8 cm⁻¹. By our own approximation, each group that can turn has a weak further spring, so that its entropy tends to a free rotor's and doesn't grow without limit.", "known_errors": ["In a check against measurements, rev-vdW-DF2 met our marks for enthalpies and temperatures, but missed our mark for changes between like compounds. They're mostly halides, carbonyls, cyclopentadienyls and β-diketonates, with no amide or alkoxide. Some vibrations, single points and gases' shapes were redone after its first scores.", "On 69 measured crystals the enthalpy's mean error was 13% in rev-vdW-DF2, 13% in r²SCAN-D4, 19% in r²SCAN+rVV10 and 11% in PBE0-D4, with biases of +8%, +3%, +17% and +3%. Part of that is the measurements', as two of one compound differ by 13% on average, in the 39 that have several. In rev-vdW-DF2 the change between 92 like pairs was off by 14 kJ/mol (81% of its mean size), with the right sign in 40 of the 53 changes of 10 kJ/mol or more.", "On 29, the kelvins at which a measured pressure is reached were off by 8%, 12%, 8% and 12%, in that order of methods, and the pressures by a mean 1.0, 1.6, 1.0 and 1.7 powers of ten. For the 16 metal-organics, hypothetical packings included, log10 of the calculated pressure over the measured one averaged +1.2, +1.9, +0.1 and +2.4, and 9 M(acac)3's entropies of sublimation were 12 to 20% too high, which r²SCAN+rVV10's high enthalpies offset.", "Hypothetical packings were off by 24% in 25 enthalpies and 15% in 6 temperatures, in rev-vdW-DF2. The worst temperature, ZrBr4's, was off by -44%.", "A second DFT program, our DFT code, repeated 44 early crystals' static energies on the same structures. It differed by a mean 1.5% in r²SCAN+rVV10, but was always lower in rev-vdW-DF2: by 4 to 7% for compounds with carbon, and by up to 18% for halides.", "In small crystals, 680 eV (six tested) or finer grids (five) moved the static energies by 0.6% at most. Another 3 Å on the least vacuum and the mesh's least repeat (eleven) moved them by up to 0.3%, or 2% in SbI3. A larger cell for the vibrations moved six crystals' entropies by up to 1.6%, and their lowest optical modes by up to 7%, but in 39 whose first cell had forces of over 0.04 eV/Å it moved the entropy by up to 6%, and in 17 of those a low mode by 10 to 58%. ", "For a random 30 early molecules of over 35 atoms, a longer search of the gas's shapes, from another seed, gained at most 0.6 kJ/mol (0.3% of the static energy). "], "spin": {"net_unpaired_electrons": "0", "about": "No other spin of the crystal's own molecule was calculated."}, "sublimation": [{"change": "C3H9BF3P, crystal → C3H9BF3P, gas", "static_energy_kJ_per_mol": {"rev-vdW-DF2": 99.7, "r²SCAN-D4": 98.8, "r²SCAN+rVV10": 107.4, "PBE0-D4": 93.7, "range": "13.7 kJ/mol, 14% of their mean size"}, "enthalpy_at_298_K_kJ_per_mol": {"rev-vdW-DF2": 93.1, "r²SCAN-D4": 92.2, "r²SCAN+rVV10": 100.7, "PBE0-D4": 87.0, "range": "13.7 kJ/mol, 15% of their mean size"}, "entropy_at_298_K_and_1_bar_J_per_mol_K": 201, "zero_point_change_kJ_per_mol": -6.2}], "vapour_pressure_over_the_crystal": {"°C": [25, 50, 100, 150], "log10_Pa": {"r²SCAN-D4": [-0.7, 0.6, 2.6, 4.1], "r²SCAN+rVV10": [-2.2, 1.4, 3.0], "PBE0-D4": [0.2, 1.4, 3.3, 4.7]}, "K_at_which_it_is_133_Pa_(1_Torr)": {"rev-vdW-DF2": 364, "r²SCAN-D4": 360, "r²SCAN+rVV10": 394, "PBE0-D4": 340, "range": "54 K, 15% of their mean size"}}, "parts_of_the_first_static_energy_kJ_per_mol": {"parting_the_rigid_molecules_in_rev-vdW-DF2": 112.2, "their_relaxing_in_the_gas_in_rev-vdW-DF2": -12.5, "the_D4_term_of_r²SCAN-D4": 33.0, "the_D4_term_of_PBE0-D4": 56.3}, "in_rev-vdW-DF2": {"mean_bonds_Å": {"measured": {"B–F": 1.389, "B–P": 2.028}, "relaxed_crystal": {"B–F": 1.413, "B–P": 2.031}, "gas": {"B–F": 1.395, "B–P": 2.054}}, "crystal": {"density_g_per_cm3": 1.5, "short_contacts_between_molecules_Å": {"F···H": 2.39, "B···H": 3.05, "C···H": 2.99}, "lowest_optical_modes_at_Γ_cm-1": "45 51 53 61 62 64 74 80 98 100 102 159", "space_group": "P2_1/m", "hall_symbol": "-P 2yb", "cell_Å_and_degrees": [5.77, 9.088, 6.639, 90.0, 113.779, 90.0], "fractional_sites": "P 0.1059 0.7500 0.7921; F 0.2315 0.8780 0.2099; F 0.8516 0.7500 0.0750; C 0.2643 0.5906 0.7443; C 0.7854 0.7500 0.5833; B 0.1070 0.7500 0.0983; H 0.2477 0.5912 0.5731; H 0.1787 0.4900 0.7762; H 0.4656 0.5942 0.8569; H 0.6860 0.6515 0.6030; H 0.7859 0.7500 0.4177"}, "gas": {"C3H9BF3P": {"search": "The learned potential OrbMol-v2 relaxed 16 shaken starts, with any groups turned, and no other isomer tried. DFT relaxed the shape that it has in the crystal's start, and the potential's lowest. They ended within 0.3 kJ/mol.", "dipole_D": 7.15, "symmetry_within_0.3_Å": {"symmetry_number": 3}, "lowest_modes_cm-1": "33 81 81 167 178 191 191 214 214 268 268 338", "structure_Å": "P -0.556 -0.527 -0.451; F 1.155 -0.071 1.680; F -0.033 1.801 0.958; F 1.754 0.996 -0.305; C -1.234 0.284 -1.927; C -1.980 -1.046 0.548; C 0.248 -2.050 -1.027; B 0.729 0.691 0.591; H -1.920 -0.378 -2.475; H -0.403 0.578 -2.584; H -1.769 1.194 -1.619; H -2.660 -1.697 -0.021; H -1.616 -1.582 1.436; H -2.524 -0.151 0.884; H 1.095 -1.782 -1.673; H 0.638 -2.597 -0.156; H -0.451 -2.692 -1.583"}}}, "run_times": ["r²SCAN single point on a molecule, to choose its spin, in VASP (17 atoms): 69 s on 16 vCPUs (Intel Xeon).", "rev-vdW-DF2 relaxation of a crystal and its cell in VASP (34 atoms): 138 s on 16 vCPUs (AMD EPYC).", "rev-vdW-DF2 force constants of a crystal by finite differences in VASP (136 atoms): 2,197 s on 16 vCPUs (Intel Xeon).", "phonons and free energies from the force constants, in Phonopy (34 atoms): 2 s on 4 vCPUs (Intel Xeon).", "single points on a crystal, up to r²SCAN+rVV10, in VASP (34 atoms): 75 s on 16 vCPUs (Intel Xeon).", "single points on a crystal, up to PBE0, in VASP (34 atoms): 758 s on 16 vCPUs (AMD EPYC).", "rev-vdW-DF2 single point on a molecule in its crystal's shape, in VASP (17 atoms): 52 s on 16 vCPUs (Intel Xeon).", "a search of a molecule's shapes, with the learned potential OrbMol-v2 (17 atoms): 15 s on 8 vCPUs (AMD EPYC).", "rev-vdW-DF2 relaxation of a molecule in VASP, 2 runs (17 atoms): 168 to 611 s each on 16 vCPUs (AMD EPYC).", "rev-vdW-DF2 force constants of a molecule by finite differences in VASP (17 atoms): 915 s on 16 vCPUs (AMD EPYC).", "single points on a molecule, up to r²SCAN+rVV10, in VASP (17 atoms): 155 s on 16 vCPUs (AMD EPYC).", "single points on a molecule, up to PBE0, in VASP (17 atoms): 90 s on 16 vCPUs (AMD EPYC)."]}